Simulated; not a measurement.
{"property": "core-level binding energies and their shifts (XPS)", "surface": "amorphous Ta₂O₅ with 4.7 OH per nm²", "species": "What this step leaves on the surface.", "step": "First ligand exchange, on amorphous Ta₂O₅ with 4.7 OH per nm²: TiCl₄ binds at O–H and loses Cl as HCl", "equation": "O–H* + TiCl₄ → O–TiCl₃* + HCl", "notation": "A star marks what is bound to the surface.", "molecules": ["TiCl₄, titanium tetrachloride", "HCl, hydrogen chloride"], "structure_from": "r²SCAN+rVV10 in our DFT code relaxed it, after a search with a learned potential. In that functional the step's energy is -0.94 eV, where a negative one is downhill. That doesn't show that the step occurs, and the product may have lower forms.", "series": ["Core levels after a step on several surfaces: TiCl₄ binds at X–H and loses Cl as HCl, changing the surface", "Core levels after a step on amorphous Ta₂O₅ with 4.7 OH per nm²: MCl₄ binds at O–H and loses Cl as HCl, changing the central atom M", "Core levels after a step on amorphous Ta₂O₅ with 4.7 OH per nm²: TiL₄ binds at O–H and loses L as HL, changing the ligand L", "Core levels after a step on amorphous Ta₂O₅ with 4.7 OH per nm²: TiCl₄ loses one Cl after another, the first as it arrives from the gas, changing the number of ligands already lost"], "slab": "The slab was cut from a glass that the learned potential PET-MAD-S 1.6 quenched from the melt, and that r²SCAN+rVV10 relaxed to zero stress. Its lower part is held, and carries three split water molecules. That potential placed the water, and annealed the slab, and r²SCAN+rVV10 then chose among several forms. Here its cell has 66 O, 24 Ta, 11 H, Ti and 3 Cl in all, on 1.27 nm², which makes 0.79 of the added species per nm². This is one patch of 1.3 nm² of one glass, whose sites differ from each other and from other patches'. The clean face is metastable, as a rearranged form of a slab of 102 atoms lies about 1.0 eV lower in r²SCAN+rVV10.", "definition": "A binding energy is the energy that takes one electron out of that atom's core shell, with the other electrons relaxed and the nuclei held, as in the main line of an X-ray photoelectron spectrum (XPS). It counts from the clean face's vacuum level, with the substrate's own lines held where they are on the clean face, as spectra are aligned in practice. A measured spectrum counts from the sample's Fermi level, and so lies several eV lower, so it's the distances between the lines here, the substrate's included, that compare with one. A shift is this line less the other, so that a positive one is a higher binding energy. Its initial-state part is the change in the depth of the shell's Kohn–Sham level without a hole, and its final-state part is the rest, which is negative where the hole is better screened. Satellites, multiplets and vibrations are left out.", "method": "Plane-wave PAW DFT in VASP 6.6.1, in r²SCAN, HSE06 and PBEsol, all on that one structure, with a cutoff of 450 eV, real-space projectors, Gaussian smearing of 0.05 eV, the Γ point, and the Coulomb kernel cut off across the vacuum. The PAW files are O, Ta_pv, H, Ti_sv and Cl_GW. Each energy is the difference of two self-consistent total energies, with and without the hole (ΔSCF). The hole is spherical and has no spin, and the rest of the core is frozen. The runs have no spin. The electron leaves the slab. Our own classical correction turns the thin slab, with a hole in every cell, into a thick solid with one hole. It treats the hole as a charge in a layered dielectric (after Komsa and Pasquarello, Phys. Rev. Lett. 110, 095505, 2013), whose permittivity is the slab's own answer to a field in r²SCAN. With a hole the bands' fillings are held, with few or no empty bands, so VASP's warnings of too few bands and of their order are expected. The energy is minimised until a step gains under 3 meV, or for at most 16 steps (twice, if those still gain over 30), in PBEsol from the ground state's orbitals, and then in each other functional from the last one's. That aims at the state which grows out of the ground state, though where the hole pulls an empty level down, electrons can drift into it. Charges are Bader's, from critic2, and count the hole's own. They're only a rough guide to a shift, since a hole makes its atom's basin swell, and the border between two atoms of one element moves easily. So a species' gain of Bader electrons overstates what the hole draws from the slab, most of all where its atom is bonded to the surface. A bond here is a distance within about 0.4 Å of the sum of two covalent radii.", "scale": "The calculation gives only differences, so each functional is made to match one measured line of each element, which no shift depends on: Ti 2p3/2 at 453.8 eV from the Fermi level in titanium (as given by the X-Ray Data Booklet), with HSE06 made to match r²SCAN on TiCl4 gas instead; Cl 2p3/2 at 207.39 eV in HCl gas (as given by Beach, 1985); O 1s at 539.9 eV in H2O gas (as given by Ozaki et al., 2016); Ta 4f7/2 at 21.6 eV from the Fermi level in tantalum (as given by the X-Ray Data Booklet), with HSE06 made to match r²SCAN on TaCl5 gas instead. ", "known_errors": "Our lab check was on OH, water and small molecules on oxides, half of them on TiO₂. r²SCAN missed 14 measured shifts between two lines of one element in one sample by 0.30 eV on average, or 11% of their mean size (HSE06 by 0.31 eV and PBEsol by 0.29 eV), and by 1.1 at most, and had the right sign in 14 of the 14 of 0.2 eV or more. It missed 4 distances between lines of unlike elements by 0.34 eV on average, or 0.16% (HSE06 by 0.26 eV and PBEsol by 0.53 eV), and by 0.5 at most. That met our own marks. It had no case like this one, with such a species on this sort of substrate, so these values' errors may be larger. A transition metal's own line in a compound is less sure: r²SCAN missed 6 measured shifts of Ti, Cr, Fe and Co between gases by 0.45 eV on average, or 18% (HSE06 by 0.30 eV). The scale of Ti and Ta is set in a metallic crystal, and carries over to other materials less well. On such scales r²SCAN's binding energies of gases were off from measurements by -0.1 to +0.1 eV for Sn, -1.2 to -0.3 eV for Ti, -1.1 to -0.3 eV for Cr, +0.3 to +0.4 eV for Fe and +0.2 to +0.9 eV for Co (at most 0.3%), and no other element was tested. A distance between such a line and another element's has that error too, and shifts between like compounds should be surer. On the molecules by which we chose the PAW files, r²SCAN's shifts differed on average from those of all-electron PySCF, whose whole core relaxes, by 0.09 eV for Ti (3%; 3 molecules; 0.10 eV in the final-state part alone), 0.09 eV for Cl (3%; 7 molecules; 0.03 eV in the final-state part alone), 0.03 eV for O (2%; 8 molecules; 0.05 eV in the final-state part alone) and 0.19 eV for Ta (6%; 3 molecules; 0.07 eV in the final-state part alone). In tests on a few insulators and semiconductors, a line moved by 0.03 eV on average and 0.16 at most with the holes twice as far apart, at the same coverage (21 holes, in PBEsol); by 0.03 eV on average and 0.10 at most with a thicker slab (9 holes, in PBEsol); by 0.01 eV on average and 0.08 at most with a finer k-mesh (15 holes, in PBEsol); by 0.03 eV on average and 0.13 at most with a cutoff of 600 eV and exact projectors (9 holes, in r²SCAN). Between our thin slabs of one compound, the distance of the substrate's own lines from each other varies by up to about 0.4 eV (0.7 in SrTiO₃). No shift of a surface species from a free molecule was checked against measurements, and such a one also has the error of the face's vacuum level. The lines are for this coverage, and include the field of the species in the other cells. In three PBEsol tests outside metals, a quarter of the coverage moved a line by 0.14 to 0.37 eV, or 14 to 27% of the species' change to the vacuum level. A line also depends on its structure: bonds 0.02 Å shorter moved one molecule's Hf 4f by 0.22 eV.", "substrate": {"about": "Its own lines are of a hole on one atom near the clean slab's middle, which is only 6 Å under its outermost atoms, moved by their initial-state shifts to the mean of that element's atoms there.", "binding_energy_eV": {"Ta 4f7/2": {"r²SCAN": 31.09, "HSE06": 31.19, "PBEsol": 30.48}, "O 1s": {"r²SCAN": 535.23, "HSE06": 535.32, "PBEsol": 535.34}}, "standard_deviation_of_those_atoms'_levels_in_r²SCAN_eV": {"Ta": 0.24, "O": 0.39}, "electronic_permittivity_in_the_slab's_middle_in_r²SCAN": 4.7, "change_of_the_vacuum_level_from_the_clean_face's_in_r²SCAN_eV": 1.1}, "lines": [{"line": "Ti 2p3/2", "atom": "Ti1", "which_is": "Ti in Cl3Ti, bonded to 3 Cl, and to 3 O of the surface", "atoms_like_it_with_itself": 1, "bond_lengths_ang": {"Cl": [2.22, 2.28, 2.29], "surface O": [1.96, 2.01, 2.32]}, "height_over_the_clean_face's_outermost_heavy_atom_ang": -0.4, "doubt": "Its energy was slow to settle, probably as electrons drifted into a level that the hole pulls down. So every functional's value may include some or all of that transfer, and a measured line may be split, or lie higher. ", "binding_energy_eV": {"r²SCAN": 462.85, "HSE06": 463.08, "PBEsol": 462.39}, "shifts": [{"from": "free TiCl4's Ti bonded to 4 Cl", "eV": {"r²SCAN": -2.1, "HSE06": -1.88, "PBEsol": -2.16}, "initial-state_part_in_r²SCAN_eV": -0.64, "final-state_part_in_r²SCAN_eV": -1.46}], "in_r²SCAN": {"bader_charge_without_and_with_the_hole_e": [2.17, 1.91], "species'_gain_of_bader_electrons_with_the_hole": 0.55, "correction_for_the_hole's_images_already_included_eV": 2.61}}, {"line": "Cl 2p3/2", "atom": "Cl2", "which_is": "Cl in Cl3Ti, bonded to Ti", "atoms_like_it_with_itself": 3, "bond_lengths_ang": {"Ti": [2.28]}, "hydrogen_bonds": ["accepted from O, 2.20 Å from the H"], "height_over_the_clean_face's_outermost_heavy_atom_ang": -0.1, "binding_energy_eV": {"r²SCAN": 203.16, "HSE06": 203.22, "PBEsol": 203.16}, "shifts": [{"from": "free TiCl4's Cl bonded to Ti", "eV": {"r²SCAN": -2.87, "HSE06": -2.85, "PBEsol": -2.86}, "initial-state_part_in_r²SCAN_eV": -1.67, "final-state_part_in_r²SCAN_eV": -1.2}], "in_r²SCAN": {"bader_charge_without_and_with_the_hole_e": [-0.58, 0.07], "species'_gain_of_bader_electrons_with_the_hole": 0.23, "range_of_the_like_atoms'_initial-state_shifts_from_this_one_eV": [-0.21, 0.24], "correction_for_the_hole's_images_already_included_eV": 2.66}}, {"line": "O 1s", "atom": "O3", "which_is": "surface O bonded to H and Ta, and to Ti of the species", "atoms_like_it_with_itself": 1, "bond_lengths_ang": {"H": [0.98], "Ta": [2.07], "species Ti": [2.01]}, "hydrogen_bonds": ["donated to O, 1.96 Å from the H"], "height_over_the_clean_face's_outermost_heavy_atom_ang": -1.2, "binding_energy_eV": {"r²SCAN": 536.11, "HSE06": 536.19, "PBEsol": 536.1}, "shifts": [{"from": "the substrate's own line", "eV": {"r²SCAN": 0.88, "HSE06": 0.88, "PBEsol": 0.76}, "initial-state_part_in_r²SCAN_eV": 0.23, "final-state_part_in_r²SCAN_eV": 0.65}], "in_r²SCAN": {"bader_charge_without_and_with_the_hole_e": [-1.29, -0.83], "correction_for_the_hole's_images_already_included_eV": 2.51}}, {"line": "O 1s", "atom": "O4", "which_is": "surface O bonded to 2 Ta, and to Ti of the species", "atoms_like_it_with_itself": 2, "bond_lengths_ang": {"Ta": [2.03, 2.22], "species Ti": [1.96]}, "height_over_the_clean_face's_outermost_heavy_atom_ang": -1.7, "binding_energy_eV": {"r²SCAN": 535.15, "HSE06": 535.22, "PBEsol": 535.22}, "shifts": [{"from": "the substrate's own line", "eV": {"r²SCAN": -0.08, "HSE06": -0.1, "PBEsol": -0.12}, "initial-state_part_in_r²SCAN_eV": 0.02, "final-state_part_in_r²SCAN_eV": -0.1}], "in_r²SCAN": {"bader_charge_without_and_with_the_hole_e": [-1.22, -0.78], "range_of_the_like_atoms'_initial-state_shifts_from_this_one_eV": [0.0, 0.24], "correction_for_the_hole's_images_already_included_eV": 2.48}}], "agreement_of_the_functionals": {"shifts_whose_sign_they_agree_on": 3, "shifts_whose_sign_they_disagree_on": 0, "other_shifts_within_0.1_eV_of_zero_in_one_or_more": 1, "their_mean_span": "0.12 eV, or 8% of the shifts' mean size"}, "clean_face's_top_atoms'_binding_energies_in_r²SCAN_eV": ["O bonded to H and Ta, 1.2 Å deep: 535.55", "O bonded to H and Ta, 0.3 Å deep: 537.35", "O bonded to H and 2 Ta, 1.8 Å deep: 536.95", "O bonded to 2 Ta, 3.0 Å deep: 535.31", "O bonded to 3 Ta, 2.8 Å deep: 535.59"], "structure": {"about": "In Å, with z along the outward normal. The atoms with lines are numbered, and the rest of the species and the slab's nearest atoms follow.", "cell_ang": [[11.128, 0.0, 0.0], [-0.443, 11.412, 0.0], [0.0, 0.0, 24.0]], "atoms": ["Ti1 0.00 0.00 0.00", "Cl2 2.25 0.13 0.35", "O3 -1.86 -0.29 -0.71", "O4 -0.19 1.52 -1.22", "Cl -0.65 0.94 1.91", "Cl -0.02 -2.22 0.56", "H -2.23 -1.20 -0.79", "Ta -1.45 0.61 -2.53", "H 2.68 2.05 -0.63", "Ta 0.53 3.61 -1.39", "H 0.16 2.91 1.16", "O 0.24 -0.77 -2.17", "O -2.42 -0.84 -3.23", "H 2.47 -3.25 0.63", "O 0.38 3.56 0.47", "O -1.19 4.09 -2.02", "O 1.08 3.12 -3.26", "O -2.68 2.00 -2.59", "O -3.10 -2.71 -1.69", "O 2.47 2.69 -1.33", "O -0.59 0.98 -4.20", "O 3.16 0.46 -2.60", "O 0.76 -3.77 -2.37", "O 2.93 -3.88 0.05", "H -3.51 -3.38 -1.13"]}, "run_times": ["the ground state of a slab in VASP, in PBEsol and then r²SCAN and then HSE06, with its answer to a field (105 atoms): 1,497 s on 16 vCPUs (AMD EPYC).", "a core hole of a slab in VASP, in PBEsol and then r²SCAN and then HSE06, 4 runs (105 atoms): 852 to 1,585 s each on 16 vCPUs (AMD EPYC, Intel Xeon)."]}